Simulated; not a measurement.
{"formula": "Y2Ni3CuAs4", "space_group": "P-4m2", "property": "orbital make-up of the electronic states", "method": {"name": "r²SCAN, with Löwdin's projections of the states", "program": "our DFT code", "known_error": "In our tests on 61 crystals, our DFT code and VASP agreed within 0.05 eV on a centre and 1 point on a share nine times in ten, but another choice of orbitals often changes a share by 10 to 60% of itself, and typically moves a centre by 0.1 eV, or by 0.3 for an early metal's d and 0.7 for a metal's p."}, "notes": ["Our DFT code projects the states on free atoms' orbitals, made orthogonal by Löwdin's method, and our own script averages over energy, so counts and shares are approximate.", "A shell's centre is the mean energy of the middle 80% of its filled states, over all its element's atoms, and its marks are the means around their 10% and 90% points. Its count includes its share of the bonds, so a formally empty shell has one too.", "Energies are from the Fermi level, and states are counted down to −12 eV, or −17 for Y 4d, As 4s and As 4p. A shell may have gaps between its marks, so its centre is a mean and needn't be a level. Weight in a distant band can pull a mark far out, and the centre too.", "Densities of states are of both spins, and are converged to about 5%, except beside narrow peaks and in dips. Those at the Fermi level are averaged over about 0.1 eV, so beside a steep edge they take in its tail.", "The rest of the states lies in shells that aren't named, such as most elements' outer s, or in no orbital, as between the atoms. Most metals' empty p shells aren't projected on, so their neighbours' counts and shares take in part of that weight.", "The d shell of Y is wide enough to take in part of the neighbours' states, so its weight in the filled states and at the Fermi level can be too high."], "structure": {"cell": {"a": 4.143, "c": 9.417}, "sites": [["Y", "2g", 0, 0.5, 0.251], ["Ni", "1a", 0, 0, 0], ["Ni", "2g", 0, 0.5, 0.618], ["Cu", "1b", 0.5, 0.5, 0], ["As", "1c", 0.5, 0.5, 0.5], ["As", "1d", 0, 0, 0.5], ["As", "2g", 0, 0.5, 0.8644]], "relaxed_in": "r²SCAN", "starting_structure": "a calculated one from the Alexandria database"}, "values": {"filled_shells": {"Y 4d": {"electrons_per_atom": 2.2, "centre_eV": null, "lower_mark_eV": null, "upper_mark_eV": -0.7}, "Ni 3d": {"electrons_per_atom": 8.9, "centre_eV": -2.37, "lower_mark_eV": -4.3, "upper_mark_eV": -1.0}, "Cu 3d": {"electrons_per_atom": 9.7, "centre_eV": -3.75, "lower_mark_eV": -4.9, "upper_mark_eV": -2.5}, "As 4s": {"electrons_per_atom": 1.6, "centre_eV": -12.14, "lower_mark_eV": -13.8, "upper_mark_eV": -6.5}, "As 4p": {"electrons_per_atom": 3.8, "centre_eV": -4.61, "lower_mark_eV": -6.9, "upper_mark_eV": -1.4}}, "states_at_the_fermi_level_per_eV_per_atom": 0.34, "mean_states_per_eV_per_atom_in_ranges_from_the_fermi_level": {"−1.5 to 0 eV": 0.6, "−0.3 to 0 eV": 0.33, "0 to 0.3 eV": 0.34, "0 to 1.5 eV": 0.31}, "shares_at_the_fermi_level_percent": {"Ni 3d": 40, "As 4p": 29, "Y 4d": 18, "As 4s": 4, "Cu 3d": 3, "the rest": 6}, "states_at_the_fermi_level_per_eV_per_atom_of_its_element": {"Y 4d": 0.31, "Ni 3d": 0.45, "Cu 3d": 0.11, "As 4s": 0.032, "As 4p": 0.25}}, "ground_state": {"method": "r²SCAN", "program": "our DFT code", "energy_above_hull_meV_per_atom": 80, "magnetic_order": "none"}, "notes_on_the_results": {"notes": ["Part of Y 4d lies far down, among the s bands, which pull its lower mark down to −9.9 eV, and can pull its centre too, which comes out at −3.38 eV, so neither is given as a value.", "Within 1.5 eV of the Fermi level the density of states, per eV and atom and averaged over about 0.1 eV, is highest (0.98) at the lower end of that range. Within 1.5 eV of the Fermi level it is lowest (0.18) at +0.90 eV."]}, "run_times": {"this_property": ["Our DFT code, r²SCAN single point with density of states (10 atoms, 324 k-points, 1,792-point k-mesh for the density of states): 41 s on 16 vCPUs (Intel Xeon)."]}}